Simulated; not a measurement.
{"formula": "ZrCoIrZn", "space_group": "F-43m", "property": "a calculation that gave no result", "of": {"calculation": "magnetocrystalline anisotropy", "settings": {"functional": "r2SCAN", "self-consistent": false}}, "method": {"name": "magnetocrystalline anisotropy, for the crystal as relaxed in r²SCAN", "program": "dft"}, "notes": ["The remaining notes are on the crystal's structure and ground state.", "r²SCAN puts the magnetic metals Cr, Fe and Co too low in energy beside many of their compounds, so one that has been made can seem unstable, most of all where that element is among its competing phases.", "r²SCAN can give a metal moments that are too large, or that the real one lacks, and can choose the wrong order."], "caution": "The crystal's structure or ground state is in some doubt; see the notes after the results.", "structure": {"cell": {"a": 6.21}, "sites": [["Zr", "4a", 0, 0, 0], ["Co", "4c", 0.25, 0.25, 0.25], ["Ir", "4d", 0.75, 0.75, 0.75], ["Zn", "4b", 0.5, 0.5, 0.5]], "relaxed_in": "r²SCAN", "starting_structure": "a calculated one from the Open Quantum Materials Database"}, "ground_state": {"method": "r²SCAN", "program": "dft", "energy_above_hull_meV_per_atom": 122, "magnetic_order": "antiferromagnetic"}, "notes_on_the_results": {"notes": ["The anisotropy is not settled, since the spins' response to spin–orbit coupling comes out unstable. An unstable response may be the method's fault, or the calculated collinear order may be no minimum.", "The remaining notes are on the crystal's structure and ground state.", "In its magnetic order, a distortion strains the crystal by up to 1.3%, which is averaged out in the structure that is given."]}, "run_times": {"this_calculation": ["r²SCAN single point with force-theorem magnetic anisotropy, stopped by an error, 3 runs (16 atoms, 6×6×6 k-mesh, spin-polarised): 1.7 to 2.7 min each on 16 vCPUs (Intel Xeon), summing to 6.8 min."]}}